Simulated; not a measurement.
{"formula": "Ba5Pu3O12", "space_group": "P-62m", "property": "magnetic ground state among collinear orders", "method": {"name": "r²SCAN", "program": "dft", "known_error": "On compounds of Ce, Yb and the actinides in our tests, it told rightly whether a magnet has a net moment or is an antiferromagnet in 29 of 41, and gave moments to 30 of 43 that have no magnetic order."}, "notes": ["The moments are spins alone, and a site's is that within a sphere whose radius is about 0.4 of its atom's shortest bond.", "A label such as O1 counts that element's sites, in the structure's order.", "The values with spin–orbit coupling rest on a further run, with no atom moved and the spins started along c. All the others leave it out. A small change in an actinide's spin doesn't show that the coupling matters little.", "The polarisation is averaged over about 0.1 eV.", "A partly filled 5f shell has several states in r²SCAN, and a calculation can end in one that is up to 0.1 eV per atom above the lowest, with another gap and another ranking of the magnetic orders.", "The moments on plutonium are the spins alone, without the orbital moment, which opposes the spin and is usually as large or larger. The real moments on plutonium, and their order, may be quite different, or they may vanish.", "r²SCAN can give a metal moments that are too large, or that the real one lacks, and can choose the wrong order."], "caution": "Some of these results are doubtful; see the notes after them.", "values": {"magnetic_order": "ferromagnetic", "kind_of_order_is_decided_in_this_method": false, "net_moment_μB_per_formula_unit": 10.0, "magnetisation_T": 0.33, "site_moments_μB": {"Pu": {"from": 2.72, "to": 3.4}, "O1": -0.04, "O2": -0.04, "O3": [-0.06, -0.1]}, "spin_polarisation_at_fermi_level_percent": 100, "whole_band_gap_of_the_insulating_spin_eV": 2.86, "with_spin_orbit": {"sizes_of_spin_moments_μB": {"Pu": {"from": 2.54, "to": 3.2}}, "net_spin_moment_μB_per_formula_unit": 9.53}, "without_it_on_the_same_k_points": {"sizes_of_spin_moments_μB": {"Pu": {"from": 2.72, "to": 3.4}}, "net_spin_moment_μB_per_formula_unit": 10.0}, "list_of_orders_from_another_structure_or_filling": [{"order": "spins opposed in none of the Pu–Pu pairs at 3.59 Å, 1/3 at 6.08 Å and 2/3 at 6.38 Å", "energy_meV_per_magnetic_atom": -16.3}, {"order": "spins opposed in none of the Pu–Pu pairs at 3.59 Å, 2/3 at 6.08 Å and none at 6.38 Å", "energy_meV_per_magnetic_atom": -12.0}, {"order": "spins opposed in none of the Pu–Pu pairs at 3.59 Å, 2/3 at 6.08 Å and 2/3 at 6.38 Å", "energy_meV_per_magnetic_atom": -11.9}, {"order": "parallel spins", "energy_meV_per_magnetic_atom": 0}, {"order": "spins opposed in all of the Pu–Pu pairs at 3.59 Å, 2/3 at 6.08 Å and 2/3 at 6.38 Å", "energy_meV_per_magnetic_atom": 47}]}, "structure": {"cell": {"a": 10.666, "c": 3.631}, "sites": [["Ba", "2c", "1/3", "2/3", 0], ["Ba", "3f", 0.2776, 0, 0], ["Pu", "3g", 0.6542, 0, 0.5], ["O", "3f", 0.5274, 0, 0], ["O", "3f", 0.7828, 0, 0], ["O", "6k", 0.2192, 0.4419, 0.5]], "relaxed_in": "r²SCAN", "starting_structure": "a guess, made by putting other elements into another crystal's structure, and relaxing or resizing it with learned potentials"}, "ground_state": {"method": "r²SCAN", "program": "dft", "energy_above_hull_meV_per_atom": 8}, "notes_on_the_results": {"notes": ["By their coarse meshes of k-points, the list's energies can be several meV off.", "The runs in the list of orders had another structure, spin state or filling of the orbitals than the ground state, so their energies don't measure the coupling of its spins.", "The magnetic order is undecided, since the lowest states are too close to rank with confidence. One of them has a net moment of 3.5 μB per formula unit, and the values are for another.", "This is the lowest state found from seven collinear starts. The list's distances and energies, per Pu, are from rougher runs with fewer k-points, on the structure to which parallel spins first relaxed. With the two compared states relaxed and with the full k-points, the best other state (spins opposed in none of the pairs at 3.59 Å, 2/3 at 6.08 Å and 2/3 at 6.38 Å) lies 1.7 meV per Pu higher. The best other state turns over less often than the simplest orders do, as with two layers up and two down, or unevenly, as with one spin in four. Against parallel spins, the lowest of the simplest lies at +51 meV per Pu with the full k-points. The list leaves out further states, from +61 up.", "Parallel spins gain 96 meV per Pu by a distortion that changes the crystal's symmetry, to which an opposed order led, and the comparison allows for that. Much of that gain may come from another filling of the f orbitals, and not from the atoms' moves.", "A distortion to a lower symmetry strains the crystal by up to 0.4% and shifts atoms by up to 0.09 Å, which is averaged out in the structure that is given.", "It is a half-metal, with its gap in the minority spin. r²SCAN puts the filled 5f levels of plutonium too high and the empty ones too low, which can close a gap, and then makes its magnetic order and spin polarisation unreliable. Such salts are usually insulators, so the real crystal may well have a gap."]}}